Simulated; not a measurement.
{"formula": "PrMnO3", "space_group": "Pnma", "property": "Bader charges", "method": {"name": "r²SCAN+U (U = 1.7 eV on Mn), with Bader's analysis of the density", "program": "our DFT code", "known_error": "In our tests on ten compounds of lanthanides with 4f in the core, our DFT code's charge on the lanthanide was 0.03 to 0.08 e higher than VASP's, and no other element's differed by more."}, "notes": ["A Bader charge is not an oxidation state: in a salt it's usually smaller, and in an alloy it also counts how the atoms share the space.", "Our own script averages the atoms' charges, and gives any maximum of the density on a bond between two like atoms of a non-metal or metalloid to those atoms.", "Electrons between the atoms, as in an electride, count as an atom's unless the density has a maximum there.", "The remaining notes are on the crystal's structure and ground state.", "Pr is calculated as trivalent, with its 4f electrons held in the core, so their moment and levels are left out. Its PAW file is pslibrary's, regenerated with an added f projector that was set by agreement with VASP.", "r²SCAN+U can choose the wrong magnetic order, or give one to a crystal that really has none."], "caution": "The crystal's structure or ground state is in some doubt; see the notes after the results.", "structure": {"cell": {"a": 5.818, "b": 7.658, "c": 5.483}, "sites": [["Pr", "4c", 0.0642, 0.25, 0.4872], ["Mn", "4a", 0, 0, 0], ["O", "4c", 0.4807, 0.25, 0.5845], ["O", "8d", 0.1887, 0.5432, 0.7189]], "relaxed_in": "r²SCAN+U (U = 1.7 eV on Mn)", "starting_structure": "a measured one from the Crystallography Open Database"}, "values": {"mean_charges_e": {"Pr": 2.22, "Mn": 1.8, "O": -1.34}, "mean_basin_volumes_Å3": {"Pr": 16.4, "Mn": 7.7, "O": 12.3}}, "ground_state": {"method": "r²SCAN+U", "program": "our DFT code", "energy_above_hull_meV_per_atom": 0, "magnetic_order_without_4f_moments": "ferromagnetic", "kind_of_order_is_decided_in_this_method": false}, "notes_on_the_results": {"notes": ["The remaining notes are on the crystal's structure and ground state.", "The magnetic order is undecided, since the lowest states are too close to rank with confidence.", "The gap depends on the order: in r²SCAN+U and on the same k-points, another state, with opposed spins and no net moment, has a gap of 0.74 eV.", "The crystal comes out as a metal with its U, which suits insulators: a U favours moments, and an order of charges or orbitals that would open a gap can be missed."]}, "run_times": {"this_property": ["Our DFT code, r²SCAN+U single point with Bader charges (20 atoms, 392 k-points, spin-polarised): 49 s on 16 vCPUs (AMD EPYC)."]}}